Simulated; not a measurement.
{"property": "hyperfine couplings of a paramagnetic defect, as ESR and ENDOR would see them", "host": "β-Ga₂O₃", "formula": "Ga2O3", "defect": "an interstitial C", "symbol": "C_i", "charge": 1, "spin_S": "1/2", "method": "Every coupling is calculated by DFT, and not measured, in the plane-wave PAW program VASP 6.6.1 (a patched build), with the tensors as in Szász, Hornos, Marsman and Gali (Phys. Rev. B 88, 075202). Each is under its method's name: the screened hybrid HSE06; DD-PBE0, an unscreened hybrid with a share of 1/ε∞ = 0.265 of exact exchange (with ε∞ from r²SCAN in our DFT code); the meta-GGA r²SCAN; or the GGA PBEsol. With less exact exchange a trapped carrier tends to spread further. The cell has 170 sites, on r²SCAN's lattice from our DFT code, with one mean-value k-point, a cutoff of 405 eV and the PAW files C, Ga_d_GW and O. The starting structure and the spin came from an earlier search over sites, shapes and spins, in r²SCAN and HSE06 in our DFT code. HSE06 relaxed it at that spin, aiming at forces under 0.05 eV/Å. Each method was then made self-consistent at that one structure and spin, from HSE06's orbitals. To show the one k-point's error, which is probably smaller in the hybrids, PBEsol was also run on a 2×2×2 Monkhorst–Pack mesh. The contact term includes VASP's perturbative term for the core's polarisation at C and O, which VASP finds with a GGA's potential in every method. It leaves out the frozen core's polarisation at Ga. The calculation is scalar-relativistic, with no spin–orbit coupling, and so has no g shift and no orbital term. It has no vibrations either. Nuclear spins, moments and abundances are from EasySpin's table, after Stone (IAEA INDC(NDS)-0658 and 0650).", "lab_check": "For nuclei other than transition-metal guests' own, the method passed its check against 73 measured couplings of 45 centres: HSE06's median error in a coupling's size was 7%, with 65 within 30%. DD-PBE0's was 7%, r²SCAN's 10% and PBEsol's 19%. HSE06's median error in 16 measured quadrupole couplings' sizes was 8%, and 58 of 71 centres had the point group of their source's model. Signs weren't checked, and many of the measured values were read from abstracts or from others' tables. Another 8 measured centres have no finished calculation.", "known_error": "In tests in HSE06 on a few centres, the largest coupling of the atom with the most spin changed by up to 7% in a cell twice as large (5 centres, in SiC, AlN, Si₃N₄ and HfO₂), by up to 3% with a higher cutoff and finer grids (9 centres), and by under 1% when relaxed further (10). In the first two of those tests, weaker couplings changed by up to 11% and 6%. All of those were at the Γ point. For five more centres in smaller cells of InGaZnO₄, In₂O₃ and ZnO, three of them at a mean-value point, the higher cutoff and finer grids changed none by over 4%. In narrower gaps the spin reaches further, and the errors are larger: for Se⁺ in Si, in PBEsol, 512 sites on a mesh changed the nearest Si's coupling by about 20%, and a weaker one by over a factor of two. Each PAW file was tested on a few small radicals or free ions, against all-electron X2C in PySCF in the same functional, with the coupling's operator by our own code. Each isotope below has VASP's error in a for the worst test with s-like spin, and for the worst with pure p or d spin, whose a comes from polarisation alone, where there was such a test. Those errors are percentages of the all-electron HSE06 value, and a positive one lies on the side away from zero. With p or d spin, much of r²SCAN's and PBEsol's difference from HSE06 in a is this error in the core's treatment, so b and the atoms' spins compare the functionals more fairly. The field gradients weren't tested in that way. Quadrupole couplings of B, Zn, Ga, Ge and In may be somewhat off. Searching 47 defects again, with three times the random moves, found a state that was over 0.1 eV lower at 5 of their 154 stable charges (3%), all in oxides.", "definitions": "Couplings are for H = S·A·I, with the state's whole spin S, and include the sign of the isotope's magnetic moment. The isotropic part a is the contact term. The axial part b is half of the dipolar principal value of largest size, so an axial tensor has a + 2b along its axis and a − b across it. At g = 2, 28.0 MHz splits a line by 1 mT. Vzz is the electric field gradient's principal value of largest size, and η is |Vxx − Vyy|/|Vzz|. In the methods other than HSE06, b and Vzz are from the principal values whose axes lie nearest to HSE06's. An atom's spin is the net spin, in electrons, of all the space that is nearer to it than to any other atom, so a vacancy's is shared among its neighbours. The parts by angular momentum are those within its PAW sphere, which misses much of a diffuse orbital and can take in some of a neighbour's. Places are in Å from the defect's middle. They and the axes are in the Cartesian frame of the primitive cell below. A small v is a vacancy.", "notes": ["In the search this charge was never the lowest, at any Fermi level in the gap, so it would be seen only out of equilibrium, as after light or irradiation."], "structure_in_HSE06": {"in_words": "One C lies between the sites, with 2 O at 1.34 to 1.40 Å and 1 Ga at 1.89 Å. Of the host's other atoms, these have drawn apart: Ga–O from 1.83 to 2.69 Å and Ga–O from 1.94 to 2.74 Å.", "atoms_as_element_x_y_z_spin": ["C 0.00 0.00 0.00 0.66", "O 0.38 0.46 -1.20 0.08", "O -1.32 -0.45 0.11 0.08", "Ga 1.20 0.56 1.35 0.02", "O -0.24 0.67 2.52 0.01", "Ga 1.10 -1.01 -2.22 0.01", "O 0.71 -2.44 -0.93 0.03"]}, "spin_on_all_atoms_by_element": {"HSE06": {"C": 0.66, "Ga": 0.09, "O": 0.25}, "DD-PBE0": {"C": 0.66, "Ga": 0.09, "O": 0.25}, "r²SCAN": {"C": 0.66, "Ga": 0.09, "O": 0.25}, "PBEsol": {"C": 0.58, "Ga": 0.13, "O": 0.29}, "PBEsol on the mesh": {"C": 0.57, "Ga": 0.13, "O": 0.3}}, "isotopes": {"¹³C": {"I": "1/2", "γ/2π_MHz/T": 10.708, "natural_abundance_percent": 1.07, "tests_on_radicals": {"with s-like spin": {"all_electron_a_in_HSE06_MHz": 288, "VASP's_error_percent": {"HSE06": 1, "r²SCAN": 9, "PBEsol": 5}}, "with pure p spin": {"all_electron_a_in_HSE06_MHz": 83.2, "VASP's_error_percent": {"HSE06": 5, "r²SCAN": 40, "PBEsol": 19}}, "VASP's_error_in_b_in_HSE06_percent": 3}}, "⁶⁹Ga": {"I": "3/2", "γ/2π_MHz/T": 10.248, "Q_barn": 0.171, "natural_abundance_percent": 60.108, "tests_on_radicals": {"with s-like spin": {"all_electron_a_in_HSE06_MHz": 1783, "VASP's_error_percent": {"HSE06": -1, "r²SCAN": -3, "PBEsol": 0}}, "with pure p spin": {"all_electron_a_in_HSE06_MHz": -310, "VASP's_error_percent": {"HSE06": 22, "r²SCAN": 31, "PBEsol": 5}}, "VASP's_error_in_b_in_HSE06_percent": -2}}, "¹⁷O": {"I": "5/2", "γ/2π_MHz/T": -5.774, "Q_barn": -0.0256, "natural_abundance_percent": 0.038, "tests_on_radicals": {"with s-like spin": {"all_electron_a_in_HSE06_MHz": -275, "VASP's_error_percent": {"HSE06": 3, "r²SCAN": 15, "PBEsol": 6}}, "with pure p spin": {"all_electron_a_in_HSE06_MHz": -58.8, "VASP's_error_percent": {"HSE06": 5, "r²SCAN": 69, "PBEsol": 19}}, "VASP's_error_in_b_in_HSE06_percent": 2}}}, "about_the_shells": "No symmetry was imposed on the runs. The approximate point group has those of the crystal's operations that keep the nearby atoms within 0.07 Å (0.2 Å in a flexible network, if its bonds match), and the main spins and their couplings within 15%, in HSE06 or on a mesh if one was run. Spins and tensors are averaged over it, since the supercell and its k-point often have less symmetry than the defect. Where they split like nuclei by more than that, the group found is too low. A shell is the nuclei of one element that lie about as far from the defect's middle and whose principal values match within about 5% of the largest, by symmetry or by chance. Its values are their mean, and its place, neighbours and axis are those of one of them. Only the defect's own atoms, those with the most spin and the most strongly coupled are given, and none that lies nearly as close to the defect's image in the next cell. The values are for one frozen structure, whose spin can be gathered on fewer atoms than ESR finds. A real centre that hops or tunnels between like distortions shows their average, and one on another of the host's sites may differ.", "approximate_point_group": "C1", "shells": [{"nucleus": "¹³C", "count": 1, "role": "the defect's own and the one with the most spin in HSE06", "place_Å": "0.00 0.00 0.00", "neighbours": "2 O at 1.34 to 1.40 Å and 1 Ga at 1.89 Å", "spin_on_each_atom": {"HSE06": 0.656, "DD-PBE0": 0.66, "r²SCAN": 0.658, "PBEsol": 0.58, "PBEsol on the mesh": 0.568}, "spin_in_its_sphere_in_HSE06": {"s": 0.028, "p": 0.372}, "isotropic_a_MHz": {"HSE06": 112, "DD-PBE0": 114, "r²SCAN": 176, "PBEsol": 76.9, "PBEsol on the mesh": 75.4}, "core's_part_of_a_in_HSE06_MHz": -84.8, "axial_b_MHz": {"HSE06": 73.9, "DD-PBE0": 74.3, "r²SCAN": 77.2, "PBEsol": 64.7, "PBEsol on the mesh": 63.4}, "principal_values_in_HSE06_MHz": [260, 39.3, 37.6], "axis_of_b_in_HSE06": "-0.34 0.92 0.20"}, {"nucleus": "⁶⁹Ga", "count": 1, "place_Å": "1.10 -1.01 -2.22", "from_the_nearest_atom_with_the_most_spin_Å": 2.68, "neighbours": "6 O at 1.92 to 2.07 Å", "spin_on_each_atom": {"HSE06": 0.013, "DD-PBE0": 0.013, "r²SCAN": 0.013, "PBEsol": 0.014, "PBEsol on the mesh": 0.014}, "spin_in_its_sphere_in_HSE06": {"s": 0.01, "p": 0.007, "d": 0.002}, "isotropic_a_MHz": {"HSE06": 196, "DD-PBE0": 194, "r²SCAN": 223, "PBEsol": 208, "PBEsol on the mesh": 199}, "axial_b_MHz": {"HSE06": 5.69, "DD-PBE0": 5.68, "r²SCAN": 5.77, "PBEsol": 6.11, "PBEsol on the mesh": 5.97}, "principal_values_in_HSE06_MHz": [207, 190, 190], "axis_of_b_in_HSE06": "-0.32 0.85 0.41", "quadrupole_coupling_eQVzz/h_MHz": {"HSE06": -13.6, "DD-PBE0": -13.8, "r²SCAN": -13.2, "PBEsol": -12.4, "PBEsol on the mesh": -12.2}, "η_in_HSE06": 0.65}, {"nucleus": "⁶⁹Ga", "count": 1, "place_Å": "1.02 2.17 -2.12", "from_the_nearest_atom_with_the_most_spin_Å": 3.2, "neighbours": "6 O at 1.93 to 2.08 Å", "spin_on_each_atom": {"HSE06": 0.012, "DD-PBE0": 0.012, "r²SCAN": 0.014, "PBEsol": 0.017, "PBEsol on the mesh": 0.017}, "spin_in_its_sphere_in_HSE06": {"s": 0.007, "p": 0.006, "d": 0.002}, "isotropic_a_MHz": {"HSE06": 137, "DD-PBE0": 133, "r²SCAN": 172, "PBEsol": 235, "PBEsol on the mesh": 235}, "axial_b_MHz": {"HSE06": 4.74, "DD-PBE0": 4.73, "r²SCAN": 4.88, "PBEsol": 5.15, "PBEsol on the mesh": 5.06}, "principal_values_in_HSE06_MHz": [146, 132, 132], "axis_of_b_in_HSE06": "0.35 0.73 -0.59", "quadrupole_coupling_eQVzz/h_MHz": {"HSE06": 19.0, "DD-PBE0": 19.1, "r²SCAN": 18.4, "PBEsol": 18.7, "PBEsol on the mesh": 18.8}, "η_in_HSE06": 0.68}, {"nucleus": "⁶⁹Ga", "count": 1, "place_Å": "1.20 0.56 1.35", "from_the_nearest_atom_with_the_most_spin_Å": 1.89, "neighbours": "3 O at 1.82 to 1.86 Å and 1 C at 1.89 Å", "spin_on_each_atom": {"HSE06": 0.019, "DD-PBE0": 0.019, "r²SCAN": 0.015, "PBEsol": 0.025, "PBEsol on the mesh": 0.024}, "spin_in_its_sphere_in_HSE06": {"s": -0.005, "p": 0.001, "d": 0.012}, "isotropic_a_MHz": {"HSE06": -104, "DD-PBE0": -107, "r²SCAN": -127, "PBEsol": -64.5, "PBEsol on the mesh": -62.1}, "axial_b_MHz": {"HSE06": 12.2, "DD-PBE0": 12.2, "r²SCAN": 12.4, "PBEsol": 12.3, "PBEsol on the mesh": 12.0}, "principal_values_in_HSE06_MHz": [-122, -112, -80.0], "axis_of_b_in_HSE06": "-0.59 0.66 -0.46", "quadrupole_coupling_eQVzz/h_MHz": {"HSE06": -34.2, "DD-PBE0": -34.4, "r²SCAN": -33.1, "PBEsol": -31.6, "PBEsol on the mesh": -31.6}, "η_in_HSE06": 0.94}, {"nucleus": "⁶⁹Ga", "count": 1, "place_Å": "-2.07 0.76 1.66", "from_the_nearest_atom_with_the_most_spin_Å": 2.76, "neighbours": "6 O at 1.91 to 2.10 Å", "spin_on_each_atom": {"HSE06": 0.008, "DD-PBE0": 0.007, "r²SCAN": 0.008, "PBEsol": 0.011, "PBEsol on the mesh": 0.012}, "spin_in_its_sphere_in_HSE06": {"s": 0.004, "p": 0.002, "d": 0.001}, "isotropic_a_MHz": {"HSE06": 82.8, "DD-PBE0": 80.9, "r²SCAN": 104, "PBEsol": 141, "PBEsol on the mesh": 155}, "axial_b_MHz": {"HSE06": 2.2, "DD-PBE0": 2.18, "r²SCAN": 2.35, "PBEsol": 2.68, "PBEsol on the mesh": 2.65}, "principal_values_in_HSE06_MHz": [87.2, 81.2, 80.1], "axis_of_b_in_HSE06": "-0.14 0.62 0.77", "quadrupole_coupling_eQVzz/h_MHz": {"HSE06": 14.7, "DD-PBE0": 14.7, "r²SCAN": 14.2, "PBEsol": 14.4, "PBEsol on the mesh": 14.5}, "η_in_HSE06": 0.52}, {"nucleus": "⁶⁹Ga", "count": 1, "place_Å": "1.04 -3.98 -2.02", "from_the_nearest_atom_with_the_most_spin_Å": 4.58, "neighbours": "6 O at 1.92 to 2.14 Å", "spin_on_each_atom": {"HSE06": 0.004, "DD-PBE0": 0.004, "r²SCAN": 0.005, "PBEsol": 0.006, "PBEsol on the mesh": 0.006}, "spin_in_its_sphere_in_HSE06": {"s": 0.003, "p": 0.002, "d": 0.001}, "isotropic_a_MHz": {"HSE06": 50.5, "DD-PBE0": 48.7, "r²SCAN": 62.5, "PBEsol": 97.1, "PBEsol on the mesh": 96.8}, "axial_b_MHz": {"HSE06": 1.79, "DD-PBE0": 1.79, "r²SCAN": 1.9, "PBEsol": 1.91, "PBEsol on the mesh": 1.88}, "principal_values_in_HSE06_MHz": [54.0, 48.7, 48.6], "axis_of_b_in_HSE06": "-0.16 0.86 0.49", "quadrupole_coupling_eQVzz/h_MHz": {"HSE06": 13.1, "DD-PBE0": 13.2, "r²SCAN": 12.7, "PBEsol": 12.7, "PBEsol on the mesh": 12.7}, "η_in_HSE06": 0.56}, {"nucleus": "¹⁷O", "count": 1, "place_Å": "-1.32 -0.45 0.11", "from_the_nearest_atom_with_the_most_spin_Å": 1.4, "neighbours": "1 C at 1.40 Å and 2 Ga at 1.93 to 2.10 Å", "spin_on_each_atom": {"HSE06": 0.08, "DD-PBE0": 0.079, "r²SCAN": 0.077, "PBEsol": 0.083, "PBEsol on the mesh": 0.081}, "spin_in_its_sphere_in_HSE06": {"s": 0.002, "p": 0.05}, "isotropic_a_MHz": {"HSE06": -15.8, "DD-PBE0": -15.9, "r²SCAN": -25.5, "PBEsol": -10.4, "PBEsol on the mesh": -11.4}, "core's_part_of_a_in_HSE06_MHz": 9.88, "axial_b_MHz": {"HSE06": -14.4, "DD-PBE0": -14.4, "r²SCAN": -13.6, "PBEsol": -13.8, "PBEsol on the mesh": -13.4}, "principal_values_in_HSE06_MHz": [-44.6, -2.66, -0.1], "axis_of_b_in_HSE06": "-0.46 0.89 0.07", "quadrupole_coupling_eQVzz/h_MHz": {"HSE06": -6.92, "DD-PBE0": -6.94, "r²SCAN": -6.88, "PBEsol": -6.42, "PBEsol on the mesh": -6.41}, "η_in_HSE06": 0.9}, {"nucleus": "¹⁷O", "count": 1, "place_Å": "0.38 0.46 -1.20", "from_the_nearest_atom_with_the_most_spin_Å": 1.34, "neighbours": "1 C at 1.34 Å and 2 Ga at 1.93 to 2.05 Å", "spin_on_each_atom": {"HSE06": 0.077, "DD-PBE0": 0.077, "r²SCAN": 0.073, "PBEsol": 0.077, "PBEsol on the mesh": 0.076}, "spin_in_its_sphere_in_HSE06": {"s": 0.001, "p": 0.047}, "isotropic_a_MHz": {"HSE06": -5.52, "DD-PBE0": -5.58, "r²SCAN": -16.6, "PBEsol": -1.55, "PBEsol on the mesh": -1.8}, "core's_part_of_a_in_HSE06_MHz": 9.29, "axial_b_MHz": {"HSE06": -14.3, "DD-PBE0": -14.3, "r²SCAN": -13.3, "PBEsol": -13.1, "PBEsol on the mesh": -12.9}, "principal_values_in_HSE06_MHz": [-34.1, 9.59, 7.91], "axis_of_b_in_HSE06": "-0.33 0.92 0.18", "quadrupole_coupling_eQVzz/h_MHz": {"HSE06": 7.33, "DD-PBE0": 7.34, "r²SCAN": 7.12, "PBEsol": 7.12, "PBEsol on the mesh": 7.16}, "η_in_HSE06": 0.94}], "agreement_between_methods": {"about": "Each is against HSE06. The overlap is 1 − Σ|s − s′|/Σ(|s| + |s′|) over all atoms, and is 1 where their spins are the same. The counts and the mean are over the shells above that have a principal value of 5 MHz or more in HSE06, and the mean is of the changes' sizes, in the principal value whose axis lies nearest to that of HSE06's largest. DD-PBE0 has nearly HSE06's share of exact exchange in this host, so their agreement is little test.", "DD-PBE0": {"overlap_of_the_atoms'_spins": 1.0, "shells_with_the_same_sign_of_a": "8 of 8", "same_strongest_shell": true, "mean_change_in_the_largest_principal_value_percent": 2}, "r²SCAN": {"overlap_of_the_atoms'_spins": 0.99, "shells_with_the_same_sign_of_a": "8 of 8", "same_strongest_shell": true, "mean_change_in_the_largest_principal_value_percent": 22}, "PBEsol": {"overlap_of_the_atoms'_spins": 0.92, "shells_with_the_same_sign_of_a": "8 of 8", "same_strongest_shell": false, "mean_change_in_the_largest_principal_value_percent": 40}}, "host_crystal": {"space_group": "C2/m", "primitive_cell_Å": ["0.0000 3.0398 0.0000", "-1.3888 0.0000 5.6410", "6.1283 -1.5199 0.0022"], "supercell_matrix": [[-2, -2, -1], [-4, 1, 0], [1, -1, -2]], "nearest_image_Å": 12.6}, "run_times": ["a rough start in PBEsol or PBEsol+U, an HSE06 relaxation, and the couplings in HSE06 and then in the three other methods, and in PBEsol on a mesh, in VASP (171 atoms): 17,801 s on 32 vCPUs (AMD EPYC)."]}